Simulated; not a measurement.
{"material": "amorphous Si₉₅N₅ at 2.297 g/cm³", "nominal_atomic_percent": {"N": 5.0, "Si": 95.0}, "how_its_cells_were_made": "Learned potentials (NEPs) cooled 6 melts of about 99 atoms (starting temperature 1900 to 2200 K) at 3.3 to 240 K/ps, at the stated density. Of several coolings of each, the amorphous one of lowest energy was annealed by the learned potential PET-MAD. The amorphous ones were 4 from NEP89 and 2 from the NEP fitted to PBEsol. VASP, in r²SCAN+rVV10 without spin, then relaxed each glass's atoms at 0 K. Springs hindered gas molecules from forming while it was hot. The density is an input. So fast a quench leaves far more dangling bonds than a real film has, and the composition may really crystallise or unmix.", "cell": "Number 1 of 6. One cell's values scatter about the glass's.", "atoms_in_the_cell": {"N": 4, "Si": 93}, "structure": {"method": "A learned potential's quench, last relaxed in r²SCAN+rVV10 by our DFT code.", "cubic_cell_side_angstrom": 12.448, "positions_angstrom": {"N": [[1.35, 5.6, 11.11], [9.29, 4.83, 0.5], [10.22, 8.56, 10.72], [7.93, 11.48, 5.84]], "Si": [[4.36, 0.07, 2.23], [4.74, 0.08, 9.11], [5.73, 3.13, 3.94], [11.14, 1.06, 2.65], [2.23, 9.43, 2.36], [1.61, 1.2, 11.06], [9.05, 1.42, 3.7], [5.15, 8.37, 6.61], [4.89, 1.41, 0.34], [6.84, 9.02, 8.03], [7.77, 3.72, 9.05], [4.3, 5.25, 11.59], [3.18, 9.51, 6.59], [2.22, 4.11, 4.22], [7.77, 4.02, 0.88], [10.85, 7.93, 1.6], [8.81, 4.39, 5.07], [0.68, 0.64, 3.86], [7.11, 12.42, 9.1], [11.61, 8.32, 11.82], [0.99, 10.94, 1.02], [7.09, 7.8, 0.68], [1.96, 2.55, 9.11], [9.25, 6.62, 0.56], [8.01, 9.75, 6.17], [11.17, 4.45, 5.17], [11.12, 2.79, 6.79], [4.35, 10.16, 1.85], [1.89, 2.06, 5.25], [7.74, 6.89, 7.93], [10.19, 9.39, 6.84], [6.02, 8.58, 2.64], [10.12, 11.68, 12.0], [10.32, 2.49, 10.54], [10.08, 7.22, 7.56], [11.22, 9.71, 4.82], [12.09, 5.94, 11.4], [0.72, 1.84, 7.27], [3.41, 11.65, 7.36], [3.84, 0.96, 5.93], [6.44, 5.75, 12.17], [4.23, 5.21, 9.23], [9.54, 6.96, 10.73], [10.14, 3.83, 8.62], [7.39, 10.24, 9.89], [6.76, 8.19, 4.86], [12.31, 11.43, 9.32], [11.21, 11.4, 1.57], [7.77, 10.52, 2.55], [11.85, 6.36, 6.25], [11.74, 0.65, 10.84], [10.76, 4.09, 12.33], [0.48, 11.24, 5.26], [5.45, 4.56, 5.79], [3.68, 3.44, 0.57], [0.07, 4.47, 3.26], [9.64, 10.13, 10.28], [5.42, 0.83, 4.21], [4.07, 4.26, 2.73], [1.9, 4.86, 9.55], [2.26, 7.17, 1.79], [5.62, 3.78, 7.99], [0.74, 6.38, 8.18], [8.45, 0.07, 7.16], [10.03, 9.82, 2.8], [2.19, 8.27, 8.39], [0.73, 10.0, 11.23], [7.59, 5.83, 10.04], [2.69, 8.78, 10.72], [3.46, 5.78, 5.35], [2.04, 0.41, 1.95], [3.76, 6.76, 7.54], [4.1, 2.04, 8.06], [1.86, 9.44, 4.69], [7.9, 3.44, 3.15], [1.09, 12.0, 7.45], [7.54, 12.13, 4.25], [0.13, 6.72, 2.63], [9.09, 2.07, 5.98], [10.27, 11.17, 8.26], [7.27, 6.03, 5.79], [0.18, 7.84, 4.66], [12.0, 2.98, 1.52], [8.02, 1.78, 10.38], [3.76, 12.44, 11.22], [4.18, 6.62, 3.13], [11.06, 5.9, 9.25], [7.9, 11.85, 0.55], [6.59, 9.98, 11.98], [1.64, 2.34, 0.64], [7.19, 1.72, 0.09], [2.51, 6.71, 11.9], [4.23, 10.22, 11.94]]}}, "density": {"method": "It's an input.", "g_per_cm3": 2.3}, "pressure": {"method": "The static pressure at that density, in r²SCAN+rVV10 by our DFT code.", "known_error": "It was within 1.5 GPa of VASP's in 19 films. It depends on the quench, and isn't a prediction of a deposited film's stress.", "gpa": 0.1}, "thermal_conductivity": {"method": "Calculated by the harmonic theory of Allen and Feldman, in r²SCAN+rVV10 without spin, by our plane-wave PAW DFT code. That relaxed the cell's atoms again at its volume, to 0.003 eV/Å, and found its force constants by perturbation theory, at 500 eV and the k-point (¼, ¼, ¼). They were interpolated to 4×4×4 wavevectors, with the long-ranged forces of the Born charges. A mode's diffusivity sums its couplings to the others by the heat flux, and we gave that sum's delta function a Gaussian's standard deviation of 1.2 meV, which is four spacings of the lower half of the modes. The modes have Bose–Einstein statistics, and the structure is frozen at every temperature. Anharmonicity, the long free paths of sound waves, any electrons' heat and a film's interfaces are left out.", "known_error": "It failed its check, and can read far too low. For 17 films of silicon nitride, silicon and carbon at room temperature, it gave a median 0.7 of the measured value, and 0.4 to 1.0 for eight in ten. It told them apart no better than one constant does. Hydrogenated silicon came out at a third of the measured value, and a bulk diamond-like carbon at under a tenth. Three carbon films read 0.8 to 1.5 at room temperature, and 0.4 to 0.9 at 100 K.", "cautions": ["Some of these results are doubtful; see the notes after them."], "at_300_k_w_per_m_k": 0.802, "along_x_y_and_z_at_300_k_w_per_m_k": [0.769, 0.82, 0.817], "by_temperature_w_per_m_k": {"100 K": 0.476, "150 K": 0.63, "200 K": 0.718, "250 K": 0.77, "300 K": 0.802, "400 K": 0.838, "500 K": 0.855, "600 K": 0.865}, "notes_on_the_results": {"cautions": ["In this cell, halving or doubling the Gaussian changes the value at 300 K by 14%.", "In this cell, halving or doubling the Gaussian changes the value at 100 K by 21%."]}}, "dielectric_response": {"method": "Perturbation theory in r²SCAN+rVV10 by our DFT code, on a shifted 2×2×2 mesh, with the ions' part from the harmonic modes at Γ. One soft mode can dominate that part in a cell.", "known_error": "These weren't checked against measurements, and defect levels in a quenched cell's gap can inflate them. In 16 cells the electronic constant was a median 7% above that of a method in VASP, and the static one 11%.", "electronic_dielectric_constant": 16.6, "static_dielectric_constant": 20.4, "mean_born_charges_e": {"N": -3.62, "Si": 0.16}}, "run_times": ["r²SCAN+rVV10 relaxation, perturbation theory with a field and Allen–Feldman sums in our DFT code (97 atoms): 1,818 s on 16 vCPUs (AMD EPYC)."]}